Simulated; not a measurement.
{"formula": "La3IrBiO", "space_group": "P2_1/m", "property": "relaxed structure and formation energy", "method": {"name": "r²SCAN+rVV10", "program": "dft"}, "notes": ["A learned potential took the relaxation's first steps, and DFT finished it. No distortion of lower symmetry was looked for, except any that an order of spins or orbitals brings, so the crystal may be unstable against one.", "The values with spin–orbit coupling rest on a further run, with no atom moved. All the others leave it out. In our tests on four compounds of Pb, formation energies lay 0.12 eV per atom below measured enthalpies on average without the coupling, and 0.03 below with it.", "The hull is built from a list of measured and predicted phases of these elements, in the same method. Most of those were relaxed by a learned potential and then loosely by DFT, which in a few left the potential's cell as it was.", "In our tests the cohesive energies of 22 transition metals missed by 0.4 eV per atom on average, and a compound carries its elements' errors in proportion.", "Without spin–orbit coupling, which lowers free atoms of Tl, Pb, Bi and Po, the cohesive energy is too high.", "The states at the Fermi level are averaged over about 0.1 eV.", "A label such as La1 counts that element's sites, in the structure's order.", "The formation energy is relative to double hcp La, fcc Ir, rhombohedral Bi and O₂ molecules.", "Our list of phases has no other structure of this formula, so none was compared."], "structure": {"cell": {"a": 8.994, "b": 4.284, "c": 9.397, "beta": 103.87}, "sites": [["La", "2e", 0.0648, 0.25, 0.3455], ["La", "2e", 0.3263, 0.25, 0.973], ["La", "2e", 0.6259, 0.25, 0.3516], ["Ir", "2e", 0.1584, 0.25, 0.654], ["Bi", "2e", 0.6801, 0.25, 0.7339], ["O", "2e", 0.5848, 0.25, 0.0927]], "relaxed_in": "r²SCAN+rVV10", "before_relaxation": {"source": "a calculated one from the Alexandria database", "space_group": "P2_1/m", "cell": {"a": 9.138, "b": 4.299, "c": 9.49, "beta": 104.14}, "sites": [["La", "2e", 0.064, 0.25, 0.3476], ["La", "2e", 0.3287, 0.25, 0.9723], ["La", "2e", 0.6262, 0.25, 0.3508], ["Ir", "2e", 0.1585, 0.25, 0.655], ["Bi", "2e", 0.6811, 0.25, 0.7343], ["O", "2e", 0.5836, 0.25, 0.093]]}}, "values": {"formation_energy_eV_per_atom": -1.692, "energy_above_hull_meV_per_atom": 83, "cohesive_energy_eV_per_atom": 5.97, "band_gap_eV": 0.0, "states_at_fermi_level_per_eV_per_atom": 0.61, "unenhanced_sommerfeld_coefficient_mJ_per_K2_per_mol_of_atoms": 1.44, "density_g_per_cm3": 7.88, "volume_Å3_per_atom": 29.29, "magnetic_order": "none", "formation_energy_with_spin_orbit_eV_per_atom": -1.671, "band_gap_with_spin_orbit_eV": 0.0, "states_at_fermi_level_with_spin_orbit_per_eV_per_atom": 0.73, "dimensions_of_bonding": 3, "is_polar": false, "nearest_neighbours_Å": {"La–O": 2.33, "La–Ir": 2.82, "La–Bi": 3.35}, "neighbours": {"La1": "3 Ir (1 at 2.82 and 2 at 2.94 Å) and 2 Bi at 3.35 Å", "La2": "3 O (1 at 2.33 and 2 at 2.42 Å), 1 Ir at 3.02 Å, 2 Bi at 3.50 Å and 5 La (2 at 3.72, 2 at 3.83 and 1 at 3.91 Å)", "La3": "1 O at 2.37 Å, 2 Ir at 2.90 Å, 3 Bi (2 at 3.43 and 1 at 3.51 Å) and 6 La at 3.83 to 4.08 Å", "Ir": "6 La at 2.82 to 3.02 Å [octahedron, angles 81 to 100°]", "Bi": "7 La at 3.35 to 3.51 Å", "O": "4 La (1 at 2.33, 1 at 2.37 and 2 at 2.42 Å) [OLa₄ tetrahedron, angles 103 to 125°]"}, "lowest_mixture_of_other_formulas": [{"formula": "La9Bi5O5", "space_group": "P4/n", "share_of_atoms": 0.633, "formation_energy_eV_per_atom": -2.381, "structure_is_by_analogy": true}, {"formula": "La4Ir3", "space_group": "I-43d", "share_of_atoms": 0.233, "formation_energy_eV_per_atom": -0.721, "structure_is_by_analogy": true}, {"formula": "LaIr", "space_group": "P6_3/mmc", "share_of_atoms": 0.133, "formation_energy_eV_per_atom": -0.748, "structure_is_from": "Alexandria"}], "energy_above_that_mixture_meV_per_atom": 83}, "notes_on_the_results": {"notes": ["Through its 3 O, La2 shares edges with 2 La, and corners with 5 La (La–O–La 106 to 125°). Through its 1 O, La3 shares corners with 3 La (La–O–La 106 to 113°). That count leaves out Ir and Bi.", "No lower state came from starting with parallel spins."], "on_the_method": {"known_error": "On compounds with a large volume per atom in our tests, it missed measured formation enthalpies by 0.06 eV per atom and volumes by 1.7% on average. Its competing phases and elements may have used any of our builds. Put on one zero, their energies agreed within 0.13 meV per atom in nine of ten, but about one magnetic run in fifty ended in another state."}}, "run_times": {"relaxation_and_ground_state": ["The learned potential PET-MAD, first guess at the structure, which DFT may not use (12 atoms): 11 s on 4 vCPUs (AMD EPYC).", "r²SCAN+rVV10 single point (12 atoms, 24 k-points, spin-polarised): 43 s on 4 vCPUs (AMD EPYC).", "r²SCAN+rVV10 single point, 4 runs (12 atoms): from 7 s (90 k-points, light settings) to 18 s (252 k-points) on 16 vCPUs (AMD EPYC), summing to 51 s.", "r²SCAN+rVV10 relaxation (12 atoms, 100 k-points, 8 steps): 30 s on 16 vCPUs (AMD EPYC).", "r²SCAN+rVV10 single point with band energies (12 atoms, 144 k-points, bands at 210 k-points): 25 s on 16 vCPUs (AMD EPYC).", "r²SCAN+rVV10 single point with density of states (12 atoms, 48 k-points, 384-point k-mesh for the density of states): 14 s on 16 vCPUs (AMD EPYC).", "r²SCAN+rVV10+SOC single point with density of states (12 atoms, 48 k-points, 384-point k-mesh for the density of states): 66 s on 16 vCPUs (AMD EPYC).", "Together these used 53 vCPU-minutes."]}}